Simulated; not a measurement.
{"formula": "Au3Sn2Te2", "space_group": "C2/m", "property": "relaxed structure and formation energy", "method": {"name": "r²SCAN+rVV10", "program": "dft"}, "notes": ["A learned potential took the relaxation's first steps, and DFT finished it. No distortion of lower symmetry was looked for, except any that an order of spins or orbitals brings, so the crystal may be unstable against one.", "The values with spin–orbit coupling rest on a further run, with no atom moved. All the others leave it out.", "The hull is built from a list of measured and predicted phases of these elements, in the same method. Most of those were relaxed by a learned potential and then loosely by DFT, which in a few left the potential's cell as it was.", "In our tests the cohesive energies of 22 transition metals missed by 0.4 eV per atom on average, and a compound carries its elements' errors in proportion.", "The states at the Fermi level are averaged over about 0.1 eV.", "A label such as Au1 counts that element's sites, in the structure's order.", "The formation energy is relative to fcc Au, grey Sn and trigonal Te.", "Our list of phases has no other structure of this formula, so none was compared."], "values": {"formation_energy_eV_per_atom": -0.03, "energy_above_hull_meV_per_atom": 138, "cohesive_energy_eV_per_atom": 3.37, "band_gap_eV": 0.0, "states_at_fermi_level_per_eV_per_atom": 0.35, "unenhanced_sommerfeld_coefficient_mJ_per_K2_per_mol_of_atoms": 0.83, "density_g_per_cm3": 10.18, "volume_Å3_per_atom": 25.25, "magnetic_order": "none", "formation_energy_with_spin_orbit_eV_per_atom": -0.027, "band_gap_with_spin_orbit_eV": 0.0, "states_at_fermi_level_with_spin_orbit_per_eV_per_atom": 0.35, "dimensions_of_bonding": 3, "is_polar": false, "nearest_neighbours_Å": {"Au–Sn": 2.73, "Au–Te": 2.84}, "neighbours": {"Au1": "4 Te at 2.84 Å, 2 Sn at 2.88 Å and 2 Au at 2.96 Å", "Au2": "3 Sn (2 at 2.73 and 1 at 2.86 Å), 3 Te (1 at 2.85 and 2 at 3.01 Å) and 1 Au at 2.96 Å", "Sn": "4 Au (2 at 2.73, 1 at 2.86 and 1 at 2.88 Å) and 1 Sn at 3.39 Å", "Te": "5 Au (2 at 2.84, 1 at 2.85 and 2 at 3.01 Å)"}, "lowest_mixture_of_other_formulas": [{"formula": "AuSnTe", "space_group": "P2_13", "share_of_atoms": 0.857, "formation_energy_eV_per_atom": -0.196, "structure_is_by_analogy": true}, {"formula": "Au", "share_of_atoms": 0.143}], "energy_above_that_mixture_meV_per_atom": 138}, "structure": {"cell": {"a": 13.056, "b": 4.318, "c": 7.436, "beta": 122.51}, "sites": [["Au", "2a", 0, 0, 0], ["Au", "4i", 0.2678, 0, 0.2901], ["Sn", "4i", 0.1148, 0, 0.4569], ["Te", "4i", 0.3701, 0, 0.0342]], "relaxed_in": "r²SCAN+rVV10", "before_relaxation": {"source": "a calculated one from the Alexandria database", "space_group": "C2/m", "cell": {"a": 13.192, "b": 4.365, "c": 7.571, "beta": 122.18}, "sites": [["Au", "2a", 0, 0, 0], ["Au", "4i", 0.2702, 0, 0.2894], ["Sn", "4i", 0.1153, 0, 0.4537], ["Te", "4i", 0.3675, 0, 0.0284]]}}, "notes_on_the_results": {"notes": ["Through its 4 Te, Au1 shares edges with 4 Au, and corners with 8 Au (Au–Te–Au 125 to 127°). Through its 3 Te, Au2 shares edges with 3 Au, and corners with 6 Au (Au–Te–Au 92 to 127°). That count leaves out Sn.", "No lower state came from starting with parallel spins."], "on_the_method": {"known_error": "On compounds with a large volume per atom in our tests, it missed measured formation enthalpies by 0.06 eV per atom and volumes by 1.7% on average. Its competing phases and elements may have used any of our builds. Put on one zero, their energies agreed within 0.13 meV per atom in nine of ten, but about one magnetic run in fifty ended in another state."}}, "run_times": {"relaxation_and_ground_state": ["The learned potential PET-MAD, first guess at the structure, which DFT may not use (7 atoms): 12 s on 4 vCPUs (AMD EPYC).", "r²SCAN+rVV10 single point, 2 runs (7 atoms): 13 s (192 k-points, light settings) and 26 s (48 k-points, spin-polarised) on 4 vCPUs (Intel Xeon).", "r²SCAN+rVV10 single point, 3 runs (7 atoms): from 10 s (192 k-points, spin-polarised, light settings) to 18 s (540 k-points) on 16 vCPUs (Intel Xeon), summing to 40 s.", "r²SCAN+rVV10 relaxation, 2 runs (7 atoms): 21 s (225 k-points, 7 steps) and 25 s (540 k-points, 6 steps) on 16 vCPUs (Intel Xeon).", "r²SCAN+rVV10 single point with band energies (7 atoms, 270 k-points, bands at 362 k-points): 24 s on 16 vCPUs (Intel Xeon).", "r²SCAN+rVV10 single point with density of states (7 atoms, 108 k-points, 864-point k-mesh for the density of states): 14 s on 16 vCPUs (Intel Xeon).", "r²SCAN+rVV10+SOC single point with density of states (7 atoms, 108 k-points, 864-point k-mesh for the density of states): 46 s on 16 vCPUs (Intel Xeon).", "Together these used 49 vCPU-minutes."]}}